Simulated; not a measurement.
{"formula": "NpMn2", "space_group": "Fd-3m", "property": "magnetic ground state among collinear orders", "method": {"name": "r²SCAN", "program": "dft", "known_error": "On compounds of Ce, Yb and the actinides in our tests, it told rightly whether a magnet has a net moment or is an antiferromagnet in 29 of 41, and gave moments to 30 of 43 that have no magnetic order."}, "notes": ["The moments are spins alone, and a site's is that within a sphere whose radius is about 0.4 of its atom's shortest bond.", "The values with spin–orbit coupling rest on a further run, with no atom moved and the spins started along c. All the others leave it out. A small change in an actinide's spin doesn't show that the coupling matters little.", "Moments that are too large can reverse the polarisation's sign, as they do in iron.", "A partly filled 5f shell has several states in r²SCAN, and a calculation can end in one that is up to 0.1 eV per atom above the lowest, with another gap and another ranking of the magnetic orders. In our tests, r²SCAN's volumes for metals with moments on uranium, plutonium or americium ran from 6% too small to 15% too large.", "The moments on neptunium are the spins alone, without the orbital moment, which opposes the spin and is usually as large or larger. The real moments on neptunium, and their order, may be quite different, and in many such metals they vanish.", "In our tests r²SCAN made most magnetic metals' net moments too large, a few by over half. A weak moment can be several times too large, and even a large one may not be real.", "DFT can miss strong correlation in the 5f bands of neptunium, so the real states at the Fermi level may be quite different.", "r²SCAN's large moments on Mn made several metals' volumes over 5% too large in our tests."], "caution": "Some of these results are doubtful; see the notes after them.", "values": {"magnetic_order": "ferrimagnetic", "kind_of_order_is_decided_in_this_method": false, "net_moment_μB_per_formula_unit": 1.86, "magnetisation_T": 0.42, "site_moments_μB": {"Np": -4.05, "Mn": 3.32}, "spin_polarisation_at_fermi_level_percent": -67, "with_spin_orbit": {"sizes_of_spin_moments_μB": {"Np": 3.86, "Mn": 3.3}, "net_spin_moment_μB_per_formula_unit": 2.0}, "without_it_on_the_same_k_points": {"sizes_of_spin_moments_μB": {"Np": 4.06, "Mn": 3.31}, "net_spin_moment_μB_per_formula_unit": 1.83}, "list_of_orders": [{"order": "the ground state's order (spins opposed in none of the Mn–Mn pairs at 2.63 Å, all of the Mn–Np pairs at 3.09 Å and none of the Np–Np pairs at 3.23 Å)", "energy_meV_per_magnetic_atom": 0}, {"order": "spins opposed in half of the Mn–Mn pairs at 2.63 Å, 3/4 of the Mn–Np pairs at 3.09 Å and none of the Np–Np pairs at 3.23 Å", "energy_meV_per_magnetic_atom": 67}, {"order": "spins opposed in 1/4 of the Mn–Mn pairs at 2.63 Å, 5/8 of the Mn–Np pairs at 3.09 Å and 3/4 of the Np–Np pairs at 3.23 Å", "energy_meV_per_magnetic_atom": 130}]}, "measured": ["The measured magnetic order of its Np atoms is ferromagnetic, by magnetisation and neutron diffraction, at low temperature (Aldred et al., Physical Review B, 1975).", "A real order can be non-collinear, or repeat over a longer distance than any of the few arrangements that are calculated.", "Measured: ordered moment 0.3 μB (powder, for Np, 5 K, polarized neutron diffraction at 60 kOe).", "Measured: ordered moment 0.2 μB (cubic Laves phase (MgCu2 type), for Mn, neutron diffraction or Mössbauer).", "Measured: ordered moment 0.3 μB (cubic Laves phase (MgCu2 type), for Np, neutron diffraction or Mössbauer).", "Measured: saturation moment per atom 0.133 μB (Laves phase, polycrystal, 5 K, extrapolated to saturation).", "Measured: saturation moment per atom 0.13 μB (cubic Laves phase (MgCu2 type), magnetization)."], "structure": {"origin_choice": 2, "cell": {"a": 7.452}, "sites": [["Np", "8a", 0.125, 0.125, 0.125], ["Mn", "16d", 0.5, 0.5, 0.5]], "relaxed_in": "r²SCAN", "starting_structure": "a calculated one from the Materials Project"}, "ground_state": {"method": "r²SCAN", "program": "dft", "energy_above_hull_meV_per_atom": 41}, "notes_on_the_results": {"notes": ["By their coarse meshes of k-points, the list's energies can be several meV off.", "The polarisation is averaged over about 0.1 eV, and is negative since it favours the minority spin.", "The magnetic order is undecided, since the lowest states are too close to rank with confidence. One of them has a net moment of 1.5 μB per formula unit, and the values are for another. Spins are parallel out to 2.63 Å, and opposed in all of the Mn–Np pairs at 3.09 Å and in none of the Np–Np pairs at 3.23 Å.", "This is the lowest state found from 11 collinear starts. The list's distances and energies, per Np or Mn atom, are from rougher runs with fewer k-points, on the structure relaxed from parallel spins. Some spins of a parallel start turned over by themselves, so there is no relaxed parallel state to compare with. The list leaves out further states, from +135 up."]}}